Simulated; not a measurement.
{"formula": "Sc2TiNi9", "space_group": "P4/mmm", "property": "electric field gradients and quadrupole couplings", "method": {"name": "r²SCAN", "program": "our DFT code", "known_error": "In our tests on 74 crystals, none a known magnet or with a U, 83 quadrupole couplings lay typically 10% from the measured ones, but small ones can be far off, and in four salts with nearly degenerate d orbitals Fe's Mössbauer splittings were mostly 1.6 to 3 times too large."}, "notes": ["The gradients are for atoms at rest. Vzz is the tensor's principal value of largest size. A coupling is the size of eQVzz/h, for the isotope's tabulated quadrupole moment Q (Stone, IAEA, INDC(NDS)-0833, 2021). A site's number counts its element's sites in the structure's order.", "The gradient at Ni1, Ni2, Ni3 and Ni4 is less sure than the known error says. In our repeats of gradients over 0.3 × 10²¹ V/m² that passed our other checks, our DFT code's and VASP's sizes differed by over a quarter at 17 of 48 sites of Ni and 12 of 44 of Ir, against 4% of all others.", "The gradients are those of the magnetic state, whose order, uneven filling of the orbitals or slight distortion can give a site a gradient or an asymmetry that the structure's symmetry forbids. Where it makes a site's atoms differ, the largest is given. An NQR line leaves out the hyperfine field of that order, which would split it."], "caution": "Some of these results are doubtful; see the notes after them.", "structure": {"cell": {"a": 3.64, "c": 10.89}, "sites": [["Sc", "2g", 0, 0, 0.3312], ["Ti", "1a", 0, 0, 0], ["Ni", "1c", 0.5, 0.5, 0], ["Ni", "2e", 0, 0.5, 0.5], ["Ni", "2h", 0.5, 0.5, 0.329], ["Ni", "4i", 0, 0.5, 0.1581]], "relaxed_in": "r²SCAN", "starting_structure": "a calculated one from the Alexandria database"}, "values": {"sites": {"Sc": {"Vzz_1e21_V_per_m2": 0.07, "asymmetry": 0.0, "Vzz_axis": "along c", "isotope": "45Sc", "quadrupole_coupling_size_MHz": 0.354, "highest_NQR_line_MHz": 0.076}, "Ti": {"Vzz_1e21_V_per_m2": -0.32, "asymmetry": 0.0, "isotope": "49Ti", "quadrupole_coupling_size_MHz": 1.89, "highest_NQR_line_MHz": 0.406}, "Ni1": {"Vzz_1e21_V_per_m2": -2.53, "asymmetry": 0.0, "isotope": "61Ni", "quadrupole_coupling_size_MHz": 9.92, "highest_NQR_line_MHz": 4.96}, "Ni2": {"Vzz_1e21_V_per_m2": -2.07, "asymmetry": 0.01, "isotope": "61Ni", "quadrupole_coupling_size_MHz": 8.1, "highest_NQR_line_MHz": 4.05}, "Ni3": {"Vzz_1e21_V_per_m2": -2.1, "asymmetry": 0.0, "isotope": "61Ni", "quadrupole_coupling_size_MHz": 8.23, "highest_NQR_line_MHz": 4.12}, "Ni4": {"Vzz_1e21_V_per_m2": -2.58, "asymmetry": 0.06, "isotope": "61Ni", "quadrupole_coupling_size_MHz": 10.1, "highest_NQR_line_MHz": 5.05}}}, "ground_state": {"method": "r²SCAN", "program": "our DFT code", "energy_above_hull_meV_per_atom": 24, "magnetic_order": "ferromagnetic", "kind_of_order_is_decided_in_this_method": false}, "notes_on_the_results": {"notes": ["At Ti, Ni1, Ni2, Ni3 and Ni4, a coarser mesh of k-points may change the gradient by up to a quarter, or by 0.04 × 10²¹ V/m² where it is small.", "The remaining notes are on the crystal's structure and ground state.", "The magnetic order is undecided, since the lowest states are too close to rank with confidence. DFT often gives a metal weak moments that the real one lacks, so this one's may not be real."]}, "run_times": {"this_property": ["Our DFT code, r²SCAN single point with electric field gradients, 2 runs (12 atoms, spin-polarised): 39 s (588 k-points) and 64 s (1,296 k-points) on 16 vCPUs (AMD EPYC)."]}}